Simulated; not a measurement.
{"formula": "LaAuS2", "space_group": "Pnnm", "property": "phonon spectrum", "method": {"name": "harmonic phonons by finite displacements in r²SCAN+rVV10", "program": "Our DFT code for the forces and phonopy 4.13 for the interpolation, with our own scripts for the force constants and sums", "known_error": "In our tests of r²SCAN, 11 of 136 crystals with a measured structure had an imaginary mode, and in 7 crystals whose lowest mode was at 20i to 73i cm⁻¹, VASP's lay within 9 cm⁻¹ of it."}, "notes": ["The force constants are from frozen waves at 10 distinct wavevectors, on a superlattice that is at least 14 Å across.", "The LO–TO splitting is from Born charges and ε∞ found by perturbation theory in our DFT code with r²SCAN.", "The zone's boundary is listed only where a wave doubles the cell.", "The dispersion's lines are in the reciprocal axes of the conventional cell, and run from Γ up to the wave that doubles the primitive cell. A point with * is interpolated, which is least sure for the lowest branches, and can make a real mode imaginary. At ζ = 0 the longitudinal modes have their shift for that direction.", "A negative frequency is an imaginary one.", "Wavevectors q are in the reciprocal axes of the conventional cell.", "The values leave out spin–orbit coupling.", "The remaining notes are on the crystal's structure and ground state.", "The gap in r²SCAN+rVV10 is typically 20 to 30% too narrow, by our tests.", "With spin–orbit coupling a gap in r²SCAN+rVV10 is usually too narrow, so it needn't be nearer the real one than the gap without."], "caution": "Some of these results are doubtful; see the notes after them.", "structure": {"cell": {"a": 6.178, "b": 7.369, "c": 4.428}, "sites": [["La", "2a", 0, 0, 0], ["Au", "2c", 0, 0.5, 0], ["S", "4g", 0.2974, 0.3086, 0]], "relaxed_in": "r²SCAN+rVV10", "starting_structure": "a calculated one from the Alexandria database"}, "values": {"has_imaginary_modes": true, "most_imaginary_frequency_cm-1": -18, "most_imaginary_at": "q = (1/2, 0, 1/2)", "highest_frequency_cm-1": 342, "optical_frequencies_at_gamma_cm-1": [32, 39, 44, 48, 49, 55, 57, 100, 121, 188, 190, 194, 201, 225, 234, 247, 292, 308, 321, 334, 341], "frequencies_at_zone_boundary_cm-1": {"q = (1/2, 0, 1/2)": [-18, -18, 33, 33, 45, 45, 47, 47, 64, 64, 136, 136, 199, 199, 212, 212, 248, 248, 250, 250, 326, 326, 327, 327], "q = (0, 0, 1/2)": [24, 24, 41, 41, 45, 45, 47, 47, 80, 80, 137, 137, 183, 183, 226, 226, 241, 241, 259, 259, 322, 322, 331, 331], "q = (1/2, 1/2, 1/2)": [31, 31, 41, 41, 47, 47, 48, 48, 86, 86, 126, 126, 201, 201, 207, 207, 222, 222, 272, 272, 324, 324, 330, 330], "q = (0, 1/2, 0)": [33, 33, 41, 41, 48, 48, 52, 52, 75, 75, 100, 100, 185, 185, 200, 200, 243, 243, 290, 290, 314, 314, 341, 341], "q = (0, 1/2, 1/2)": [34, 34, 43, 43, 46, 46, 47, 47, 65, 65, 155, 155, 188, 188, 220, 220, 231, 231, 266, 266, 323, 323, 329, 329], "q = (1/2, 0, 0)": [34, 34, 44, 44, 44, 44, 46, 46, 90, 90, 94, 94, 182, 182, 205, 205, 229, 229, 284, 284, 321, 321, 338, 338], "q = (1/2, 1/2, 0)": [36, 36, 38, 38, 38, 38, 42, 42, 50, 50, 133, 133, 183, 183, 204, 204, 215, 215, 287, 287, 328, 328, 329, 329]}, "dispersion_cm-1": {"(ζ, 0, 0)": {"ζ = 0": [0, 0, 0, 39, 44, 48, 49, 55, 57, 64, 101, 121, 188, 190, 194, 201, 225, 247, 275, 292, 308, 334, 335, 341], "ζ = 1/8*": [8, 17, 20, 39, 45, 48, 48, 53, 59, 66, 100, 119, 189, 189, 193, 202, 225, 245, 275, 292, 309, 333, 335, 341], "ζ = 1/4*": [17, 31, 34, 40, 46, 47, 48, 49, 66, 72, 100, 113, 186, 188, 196, 204, 225, 241, 278, 290, 312, 329, 335, 341], "ζ = 3/8*": [25, 40, 40, 41, 43, 46, 47, 47, 78, 83, 98, 104, 182, 184, 201, 205, 226, 235, 281, 287, 317, 325, 336, 340], "ζ = 1/2": [34, 34, 44, 44, 44, 44, 46, 46, 90, 90, 94, 94, 182, 182, 205, 205, 229, 229, 284, 284, 321, 321, 338, 338]}, "(0, ζ, 0)": {"ζ = 0": [0, 0, 0, 32, 39, 48, 49, 49, 55, 70, 101, 121, 188, 190, 194, 201, 234, 247, 288, 292, 308, 321, 341, 341], "ζ = 1/8*": [10, 14, 20, 36, 39, 49, 49, 50, 54, 72, 99, 120, 187, 189, 195, 201, 235, 247, 288, 292, 308, 321, 341, 341], "ζ = 1/4*": [20, 26, 35, 38, 44, 47, 50, 53, 54, 78, 94, 116, 186, 187, 197, 201, 237, 246, 288, 291, 310, 319, 341, 341], "ζ = 3/8*": [27, 35, 36, 44, 45, 48, 51, 53, 62, 85, 89, 109, 185, 186, 199, 201, 240, 245, 289, 291, 312, 317, 341, 341], "ζ = 1/2": [33, 33, 41, 41, 48, 48, 52, 52, 75, 75, 100, 100, 185, 185, 200, 200, 243, 243, 290, 290, 314, 314, 341, 341]}, "(0, 0, ζ)": {"ζ = 0": [0, 0, 0, 32, 39, 44, 48, 49, 57, 61, 101, 121, 188, 190, 201, 225, 234, 247, 269, 292, 308, 321, 334, 341], "ζ = 1/8*": [11, 17, 29, 32, 41, 44, 49, 56, 65, 70, 97, 115, 188, 189, 206, 228, 235, 245, 267, 289, 308, 322, 334, 339], "ζ = 1/4*": [15, 27, 36, 39, 42, 42, 49, 54, 90, 96, 98, 100, 185, 188, 215, 233, 237, 241, 262, 280, 311, 325, 335, 335], "ζ = 3/8*": [20, 25, 41, 41, 42, 44, 48, 50, 83, 86, 123, 126, 183, 186, 221, 235, 238, 239, 257, 268, 316, 328, 329, 334], "ζ = 1/2": [24, 24, 41, 41, 45, 45, 47, 47, 80, 80, 137, 137, 183, 183, 226, 226, 241, 241, 259, 259, 322, 322, 331, 331]}}, "density_of_states": {"bin_width_cm-1": 20, "percent_of_modes": [1, 11, 22, 5, 4, 4, 3, 1, 0, 8, 8, 7, 2, 5, 3, 3, 13, 1], "percent_imaginary": 0.1}, "mean_frequency_cm-1": null, "zero_point_energy_meV_per_atom": null, "vibrational_entropy_J_per_K_mol_atoms": null, "isochoric_heat_capacity_J_per_K_mol_atoms": null}, "ground_state": {"method": "r²SCAN+rVV10", "program": "our DFT code", "energy_above_hull_meV_per_atom": 59, "magnetic_order": "none"}, "notes_on_the_results": {"notes": ["There are imaginary modes at 1 of the 10 wavevectors that were calculated. The lowest calculated mode is 18i cm⁻¹ at q = (1/2, 0, 1/2). It has 46% of its kinetic energy on Au, 38% on La and 17% on S. So the crystal would probably distort at 0 K, unless zero-point motion prevents it. Heat can make such a structure stable, which harmonic phonons can't show.", "The optical frequencies at Γ are without the shift of the longitudinal modes, which takes none above the highest.", "The sums over the modes don't count as values, since they need every mode to be real. With every imaginary mode taken as a real one of the same size, the sums over the zone give a mean frequency of 160 cm⁻¹, a zero-point energy of 29.7 meV per atom, and at 298 K an entropy of 40.3 and a heat capacity of 23.3 J/(K·mol of atoms). The lowest gap in the spectrum runs from 155 to 182 cm⁻¹.", "The remaining notes are on the crystal's structure and ground state.", "An estimate puts this formula's other structure higher. It rests on a stored DFT result in our DFT code's r²SCAN, shifted by a fit to the scale of our DFT code's r²SCAN+rVV10. Only the shift depends on a structure that a learned potential relaxed."]}, "run_times": {"this_property": ["Our DFT code, r²SCAN+rVV10 single point, 13 runs (8 atoms, 128 k-points): 16 to 33 s each on 4 vCPUs (AMD EPYC), summing to 6.5 min.", "Our DFT code, r²SCAN+rVV10 single point, 39 runs: from 16 s (16 atoms, 64 k-points) to 48 s (32 atoms, 32 k-points) on 16 vCPUs (AMD EPYC), summing to 17 min.", "Our DFT code, r²SCAN DFPT permittivity and Born charges with their ground state (8 atoms, 72 k-points, further k-points of its own for the field's response): 18 s on 16 vCPUs (AMD EPYC).", "phonopy, phonon spectrum and thermal properties from given force constants (8 atoms): 4 s on 4 vCPUs (Intel Xeon).", "phonopy, phonon density of states from given force constants (8 atoms): 2 s on 4 vCPUs (Intel Xeon).", "phonopy, phonon dispersion from given force constants (8 atoms): 2 s on 4 vCPUs (Intel Xeon).", "Together these used 5.0 vCPU-hours."]}}